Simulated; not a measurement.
{"formula": "CsVOF3", "space_group": "Pbam", "property": "magnetic ground state among collinear orders", "method": {"name": "r²SCAN+U (U = 1 eV on V)", "program": "dft", "known_error": "On oxides and halides with a U in our tests, it told rightly whether a magnet has a net moment or is an antiferromagnet in 158 of 184, missed measured ordered moments by 0.3 μB on average, and gave an order to 10 of 11 that really have none. Its competing phases and elements may have used one too. Put on one zero, their energies agreed within 0.13 meV per atom in nine of ten, but about one magnetic run in fifty ended in another state."}, "notes": ["The moments are spins alone, and a site's is that within a sphere whose radius is about 0.4 of its atom's shortest bond.", "In our tests on five chlorides and bromides, the gap in r²SCAN with a U was up to 1.5 eV too narrow. We have tested no fluoride, whose gap may be several eV too narrow.", "A U can give moments to a compound with one d electron that really has none, as it does the metal SrVO₃, and VO₂, whose ions really pair."], "caution": "Some of these results are doubtful; see the notes after them.", "structure": {"cell": {"a": 9.118, "b": 11.584, "c": 3.909}, "sites": [["Cs", "4g", 0.007, 0.1981, 0], ["V", "4h", 0.1777, 0.5317, 0.5], ["O", "4h", 0.165, 0.9703, 0.5], ["F", "4g", 0.1517, 0.5455, 0], ["F", "4h", 0.0451, 0.3999, 0.5], ["F", "4h", 0.2245, 0.6898, 0.5]], "relaxed_in": "r²SCAN+U (U = 1 eV on V)", "starting_structure": "a measured one from the Crystallography Open Database"}, "values": {"magnetic_order": "antiferromagnetic", "kind_of_order_is_decided_in_this_method": true, "net_moment_μB_per_formula_unit": 0.0, "site_moments_μB": {"V": [0.73, -0.73], "O": [0.12, -0.12]}, "list_of_orders": [{"order": "the ground state's order (spins opposed in none of the V–V pairs at 3.32 Å, all at 3.91 Å, all at 5.92 Å and half at 5.94 Å)", "energy_meV_per_magnetic_atom": -7.4}, {"order": "spins opposed in none of the V–V pairs at 3.32 Å, all at 3.91 Å, none at 5.92 Å and all at 5.94 Å", "energy_meV_per_magnetic_atom": -7.4}, {"order": "spins opposed in none of the V–V pairs at 3.32 Å, all at 3.91 Å, none at 5.92 Å and none at 5.94 Å", "energy_meV_per_magnetic_atom": -7.4}, {"order": "spins opposed in all of the V–V pairs at 3.32 Å, all at 3.91 Å, all at 5.92 Å and all at 5.94 Å", "energy_meV_per_magnetic_atom": -7.0}, {"order": "parallel spins", "energy_meV_per_magnetic_atom": 0}]}, "ground_state": {"method": "r²SCAN+U", "program": "dft", "energy_above_hull_meV_per_atom": 0}, "notes_on_the_results": {"notes": ["By their coarse meshes of k-points, the list's energies can be several meV off.", "Spins are parallel out to 3.32 Å, and opposed in all of the V–V pairs at 3.91 Å and in all at 5.13 Å. The spins form (111) layers 1.2 to 2.2 Å apart, two up and two down. The pairs that F bridges at over 140° are V–F–V at 3.91 Å (163°), all opposed.", "This is the lowest state found from 14 collinear starts. The list's distances and energies, per V, are from rougher runs with fewer k-points, on the structure relaxed from parallel spins. With the full k-points, and relaxed only where that promised a gain, this state lies 7.4 meV per V below parallel spins. Relaxing this order promised next to no gain, so its structure is the one to which the parallel start relaxed. The list leaves out further states, from −7.0 up.", "The electrons with a U may settle in several states, and this is the lowest that a search found in this cell."]}}